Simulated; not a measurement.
{"formula": "MnBr2", "space_group": "P-3m1", "property": "relaxed structure and ground state", "method": {"name": "r²SCAN+U+rVV10 (U = 1.7 eV on Mn)", "program": "dft", "in_general": "The crystal is relaxed with density functional theory in a plane-wave PAW code, using r²SCAN+U+rVV10, with spin. That is r²SCAN, a meta-GGA functional, with the nonlocal rVV10 term for dispersion forces and Dudarev's U of 1.4 eV on Ti, 1 eV on V, 1 eV on Cr, 1.7 eV on Mn, 2.5 eV on Fe, 2.3 eV on Co, 2.4 eV on Ni, 2.7 eV on Mo and 3 eV on W. DFT starts from a learned potential's guess (PET-MAD or PET-OMat) where that lies near the starting structure, and from the starting structure too where the guess goes far. A few collinear magnetic orders are tried wherever a moment survives, and the relaxation keeps the starting symmetry unless such an order, or an order of the orbitals, lowers it. All this is at 0 K, for perfectly ordered crystals, without zero-point energy or spin–orbit coupling. Each U acts on the metal's d orbitals, made orthogonal to its neighbours' orbitals. Shinagawa et al. fitted the values to oxides' enthalpies and cathodes' voltages (2026, arXiv:2611.35542), and we refitted V's and Fe's to measured enthalpies, since theirs act on other orbitals and are too strong on these. With a U the d electrons can settle in several states, so the DFT code searches for the lowest within the cell. Where its orbitals have less symmetry than the crystal, the atoms are free to follow. Bonding puts some charge into orbitals that are formally empty, most often under 0.4 of an electron for each orbital and spin, but up to about 0.75 in those that point at the anions around trivalent or tetravalent Mn or Ni. So a d shell's printed occupations add up to more than its ion's count, by about 0.3 for a divalent ion in an oxide, 1 for a trivalent one, 2 for a tetravalent one, and 2 to 4.5 where it is formally empty.", "caveats": ["The reference energies of O₂, F₂, Cl₂ and each metal with a U, and most values of U, were fitted to measured formation enthalpies, which may have included this crystal's."]}, "structure": {"cell": {"a": 3.861, "c": 6.243}, "sites": [["Mn", "1a", 0, 0, 0], ["Br", "2d", "1/3", "2/3", 0.243]], "relaxed_in": "r²SCAN+U+rVV10 (U = 1.7 eV on Mn)", "starting_structure": "a calculated one from the Materials Project", "before_relaxation": {"space_group": "P-3m1", "cell": {"a": 3.871, "c": 6.483}, "sites": [["Mn", "1a", 0, 0, 0], ["Br", "2d", "1/3", "2/3", 0.2321]]}}, "values": {"volume_Å3_per_atom": 26.86, "density_g_per_cm3": 4.42, "formation_energy_eV_per_atom": -1.26, "band_gap_eV": 3.51, "least_direct_gap_eV": 3.67, "magnetic_order": "antiferromagnetic", "net_spin_moment_μB_per_formula_unit": 0.0, "largest_atomic_spin_moment_μB": 4.57}, "notes_on_the_results": {"notes": ["Relaxed MnBr₂: space group P-3m1, 3 atoms in the primitive cell, 26.86 Å³ per atom, 4.42 g/cm³", "Neighbours: Mn has 6 Br at 2.70 Å [MnBr₆ octahedron]. Br has 3 Mn at 2.70 Å. The shortest Mn–Mn distance is 3.86 Å.", "The strongest bonds, judged by their lengths, form layers, and the shortest contact between those is Br–Br at 3.91 Å.", "DFT ends in this structure both from the starting structure and from a learned potential's guess.", "Formation energy: −1.260 eV per atom, from Mn's fitted energy and solid Br₂ (space group Cmce).", "Magnetism: antiferromagnetic, with no net moment. Spins are parallel out to 3.86 Å, and opposed in all of the Mn–Mn pairs at 6.24 Å and in none at 6.69 Å. The spins form alternating (001) layers, 6.2 Å apart. The moments within atomic spheres, whose radii are about 0.4 of each atom's shortest bond and so grow with it, are Mn ±4.57, Br ±0.07 μB.", "This is the lowest state found from six collinear starts. On the structure relaxed from parallel spins, rougher runs with fewer k-points give the states these energies in meV per Mn, by the share of Mn–Mn pairs that are opposed: this order (none at 3.86 Å, all at 6.25 Å and none at 6.69 Å), −1.0; parallel, 0; 2/3 at 3.86 Å, all at 6.25 Å and 1/3 at 6.69 Å, +1.2; 2/3 at 3.86 Å, none at 6.25 Å and 1/3 at 6.69 Å, +1.3. With each relaxed and with the full k-points, this state lies 1.0 meV per Mn below parallel spins. The list leaves out further states, from +1.8 up.", "Occupations of the d shells' natural orbitals, out of 1 for each spin, with U = 1.7 eV on Mn: Mn, majority 1.00 × 5 and minority 0.10 × 2, 0.02 × 3.", "Band gap (r²SCAN+U+rVV10): 3.51 eV, indirect. The least direct gap is 3.67 eV. That is in the zone of the magnetic cell, which is twice as large as the crystal's primitive cell and folds its bands."]}, "run_times": {"this_calculation": ["r²SCAN+U+rVV10 single point, 8 runs (spin-polarised): from 4 s (3 atoms, 100 k-points, light settings) to 6 s (6 atoms, 72 k-points, light settings) on 4 vCPUs (AMD EPYC), summing to 41 s.", "r²SCAN+U+rVV10 single point, 2 runs (12 atoms, 48 k-points, spin-polarised, light settings): 5 s each on 16 vCPUs (AMD EPYC).", "r²SCAN+U+rVV10 relaxation, 3 runs (3 atoms, spin-polarised): from 6 s (144 k-points, 2 steps) to 12 s (144 k-points, 8 steps) on 4 vCPUs (AMD EPYC), summing to 25 s.", "r²SCAN+U+rVV10 relaxation, 2 runs (spin-polarised): 7 s (3 atoms, 576 k-points, 3 steps) and 13 s (6 atoms, 288 k-points, 5 steps) on 16 vCPUs (AMD EPYC).", "r²SCAN+U+rVV10 single point with band energies (6 atoms, 288 k-points, bands at 54 k-points, spin-polarised): 6 s on 16 vCPUs (AMD EPYC).", "r²SCAN+U+rVV10 single point with band energies (6 atoms, 288 k-points, bands at 21 k-points, spin-polarised): 13 s on 4 vCPUs (AMD EPYC).", "Together these used 15 vCPU-minutes."]}}